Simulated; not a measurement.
{"formula": "ZnSiN2", "space_group": "Pna2_1", "property": "point defect", "of": {"defect": "C on N's site", "site": ["N", "4a", 0.1077, 0.1519, 0.4055]}, "method": {"name": "HSE06 supercell at one k-point, with the atoms relaxed from where r²SCAN left them after a search in PBEsol, and corrected for its size, with r²SCAN's changes of energy in a larger supercell of 160 atoms", "program": "VASP 6.6.1, with our DFT code for the band gap and the permittivities, and pydefect 0.10.1 for the correction", "known_error": "Only two deep acceptors' levels were checked, which were 0.06 and 0.13 eV deeper than measured; those tests had no larger supercell and no relaxation in the hybrid."}, "notes": ["VASP then relaxed the perfect cell and four of the defect's structures in HSE06, on the same lattice. The perfect cell's atoms moved by up to 0.01 Å, which gained 0.01 eV, and the defect's structures were given the same moves beforehand. The valence-band top is the perfect cell's highest level, moved by r²SCAN's step from its k-point to the true top. The gap of 4.83 eV is HSE06's by our DFT code on r²SCAN's structure, less the 0.02 eV by which relaxing narrowed it at the cell's k-point.", "Each charge's spin was chosen at a k-point that splits degenerate levels, and in PBEsol unless another came close there, so a higher one may be the true one. Only the nearest neighbours are listed, so longer bonds may be left out. An element's sites are numbered in the order in which the structure lists them.", "The remaining notes are on the crystal's structure and ground state.", "The gap in r²SCAN is typically 20 to 30% too narrow, by our tests."], "caution": "Some of these results are doubtful; see the notes after them.", "structure": {"cell": {"a": 5.235, "b": 6.254, "c": 5.022}, "sites": [["Zn", "4a", 0.0836, 0.1245, 0], ["Si", "4a", 0.0727, 0.6251, 0.001], ["N", "4a", 0.0555, 0.5988, 0.3469], ["N", "4a", 0.1077, 0.1519, 0.4055]], "relaxed_in": "r²SCAN", "starting_structure": "a calculated one from the Materials Project"}, "values": {"host_band_gap_eV": 4.83, "stable_charges": [1, 0, -1], "transition_levels": [{"charges": "+1/0", "above_valence_band_eV": 0.63, "below_conduction_band_eV": 4.2}, {"charges": "0/-1", "above_valence_band_eV": 1.69, "below_conduction_band_eV": 3.15}], "capture_of_a_carrier": {"charge_before": 0, "captures": "electron", "zero_phonon_line_eV": 3.15, "relaxation_energy_eV": 0.69, "mean_phonon_energy_meV": 77, "huang_rhys_factor": 9.0, "classical_barrier_to_nonradiative_capture_eV": 2.17, "emission_peak_if_radiative_eV": 2.45, "emission_width_at_300_K_eV": 0.57}}, "ground_state": {"method": "r²SCAN", "program": "our DFT code", "energy_above_hull_meV_per_atom": 0, "magnetic_order": "none"}, "notes_on_the_results": {"notes": ["Charges from +1 to −1 were calculated, in a supercell of 64 atoms whose images lie 9.6 Å apart. There, at one mean-value k-point, away from Γ, VASP relaxed 64 defect structures with PBEsol, and then, with r²SCAN, the best at each charge that the defect held. A relaxation stops, often at its first step in the second functional, once it is predicted to gain under 4 meV more in the first or 8 meV in the second, and that gain is counted. One that runs out of steps may have up to 50 meV left. The size correction (after Kumagai and Oba) uses a static permittivity of 9.0 to 9.8 by axis. Each of two sites of N had its own search through the charges. The numbers here are for the site N2, on which the defect costs least in r²SCAN, to within 0.05 eV, at a charge of 0.", "With r²SCAN, VASP also relaxed the states that are stable or nearly so in a larger supercell, of 160 atoms whose images lie 12.5 Å apart, and corrected them likewise. That changed their energies by −0.05 eV at +1, −0.04 eV at 0 and −0.01 eV at −1. HSE06 wasn't run in that cell, and its energies at those charges are given the same changes.", "As the Fermi level rises through the gap, the defect's charge goes from +1 to 0, then −1. (+1/0) lies 0.63 eV above the valence-band top and 4.20 eV below the conduction-band bottom. (0/−1) lies 1.69 eV above the valence-band top and 3.15 eV below the conduction-band bottom.", "Counting from the valence-band top, the study from r²SCAN's energies, in HSE06's gap of 4.85 eV on r²SCAN's structure, has (+1/0) at 0.82 eV; (0/−1) at 1.86 eV.", "At a charge of −1, it has 2 Si at 1.77 Å and 2 Zn at 1.99 Å, where N had 2 Si at 1.75 Å and 2 Zn at 2.06 Å. At a charge of 0, with one unpaired electron and 49% of the atoms' spin on one C, it has 2 Si at 1.82 Å and 2 Zn at 2.08 Å, where N had 2 Si at 1.75 Å and 2 Zn at 2.06 Å. At a charge of +1, with two unpaired electrons and 52% of the atoms' spin on one C, it has 2 Si at 1.86 Å and 2 Zn at 2.22 Å, where N had 2 Si at 1.75 Å and 2 Zn at 2.06 Å.", "The defect's own relaxation in HSE06 gained 0.05 eV at +1, 0.01 eV at 0 and 0.00 eV at −1.", "At a charge of 0 the defect can capture an electron from the conduction-band bottom, which frees 3.15 eV. The atoms then move, by 1.3 amu^½ Å in mass-weighted distance, and give 0.69 eV to phonons, so the emission peaks at 2.45 eV. Of that relaxation, 0.24 eV is the correction for the cell's size, mostly for the ions' polarisation beyond it. The motion and its forces are only those within the cell. By the forces that set off that motion, the phonons' mean energy is 77 meV, and so the Huang–Rhys factor is 9.0. That makes the band 0.55 eV wide at half its height in the cold, and 0.57 eV at 300 K. The two states' parabolas cross 2.2 eV up, which is the classical barrier to capture without light. Any error in HSE06's gap passes into these energies. Stiff modes rule the phonons' mean energy, so the Huang–Rhys factor is a lower bound. In our one test, HSE06 put the emission of C in GaN 0.6 eV too low.", "The levels on the other site are only for information, and are from r²SCAN's energies in the first supercell, counted from HSE06's valence-band top. On N1 it costs 0.16 eV more in mid-gap, and has (+3/+2) at 0.00 eV; (+2/+1) at 0.25 eV; (+1/0) at 0.49 eV; (0/−1) at 2.00 eV.", "HSE06 often makes so wide a gap too narrow, by a few tenths of an eV or, in the widest, by over 2 eV, so levels may lie further from one edge or both than is given, and one just inside the true gap may be missed."]}, "run_times": {"this_property": ["Our DFT code, r²SCAN single point (16 atoms, 72 k-points): 8 s on 4 vCPUs (Intel Xeon 6975P-C).", "Our DFT code, HSE06 single point with band energies (16 atoms, 36 k-points, bands at 8 k-points): 66 s on 16 vCPUs (AMD EPYC).", "Our DFT code, r²SCAN single point with band energies (16 atoms, 108 k-points, bands at 4 k-points): 10 s on 4 vCPUs (AMD EPYC).", "Our DFT code, r²SCAN DFPT Γ-point phonons, permittivity and Born charges with their ground state (16 atoms, 72 k-points, further k-points of its own for the field's response): 4 s on one H100 GPU.", "pydefect, finite-size charge corrections, 83 runs: 1 to 3 s each on 4 vCPUs, summing to 3.0 min.", "Its runs, timed or not, include those on the perfect crystal, and the semilocal search for the defect's structures."]}}